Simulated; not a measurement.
{"formula": "TiNi", "space_group": "Pm-3m", "property": "the elastic constants, and the bulk, shear and Young's moduli", "method": {"name": "small strains, starting from the crystal as relaxed in revTPSS", "program": "VASP 6.6.1", "run_in": "revTPSS", "as_run": ["VASP strained the relaxed crystal, in revTPSS."], "in_general": "The cell is strained slightly along each independent direction, its atoms are relaxed, and the elastic constants are read from the stresses, in the ground state's own method and magnetic order. The moduli are Hill's means for a dense polycrystal at 0 K. They say how a perfect crystal gives at first, and nothing of when it yields or breaks. Our DFT code, VASP or ABINIT gives the forces and stresses, and our own scripts fit the constants to them. Outside our DFT code they also relax the atoms, and they correct VASP's stress for its cutoff."}, "notes": ["VASP strained the relaxed crystal, in revTPSS."], "caution": "Some of these results are doubtful; see the notes after them.", "values": {"bulk_modulus_in_GPa": 180, "shear_modulus_in_GPa": 34, "Young's_modulus_in_GPa": 97}, "structure": {"cell": {"a": 2.974}, "sites": [["Ti", "1a", 0, 0, 0], ["Ni", "1b", 0.5, 0.5, 0.5]], "relaxed_in": "revTPSS", "starting_structure": "a calculated one from the Materials Project"}, "notes_on_the_results": {"notes": ["Elastic constants in GPa (atoms relaxed under strains of about 2%): C₁₁ = 203, C₁₂ = 169, C₄₄ = 54.7.", "A polycrystal, by Hill's mean: bulk modulus 180 GPa, shear modulus 34.3 GPa, Young's modulus 96.7 GPa, Poisson's ratio 0.41. The crystal is so anisotropic that the mean is only a rough guide, since Reuss's and Voigt's bounds put the shear modulus between 28.9 and 39.6 GPa."]}, "run_times": {"this_calculation": ["The learned potential PET-OMat, finite-difference Hessian to precondition DFT's relaxation, 2 runs (2 atoms): 1 s each on 4 vCPUs (AMD EPYC).", "VASP, revTPSS relaxation in a fixed cell for the elastic constants, 2 runs (2 atoms, 27×27×27 k-mesh, 1 step): 8.8 to 9.5 min each on 16 vCPUs (AMD EPYC).", "Together these used 4.9 vCPU-hours."]}}